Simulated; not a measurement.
{"formula": "Y2Pd2Ga", "space_group": "Immm", "property": "relaxed structure and formation energy", "method": {"name": "r²SCAN", "program": "dft", "known_error": "On alloys and other crystals with few anions or none in our tests, it missed measured formation enthalpies by 0.05 eV per atom and volumes by 1.5% on average. Its competing phases and elements may have used any of our builds. Put on one zero, their energies agreed within 0.13 meV per atom in nine of ten, but about one magnetic run in fifty ended in another state."}, "notes": ["A learned potential took the relaxation's first steps, and DFT finished it. No distortion of lower symmetry was looked for, except any that an order of spins or orbitals brings, so the crystal may be unstable against one.", "The hull is built from a list of measured and predicted phases of these elements, in the same method. Most of those were relaxed by a learned potential and then loosely by DFT, which in a few left the potential's cell as it was.", "In our tests the cohesive energies of 22 transition metals missed by 0.4 eV per atom on average, and a compound carries its elements' errors in proportion.", "The states at the Fermi level are averaged over about 0.1 eV.", "The formation energy is relative to hcp Y (ferromagnetic in r²SCAN, unlike the real metal; the moments lower that metal by about 40 meV per Y atom), fcc Pd (ferromagnetic in r²SCAN, unlike the real metal; the moments lower that metal by about 10 meV per Pd atom) and α-Ga."], "caution": "Some of these results are doubtful; see the notes after them.", "structure": {"cell": {"a": 4.357, "b": 5.652, "c": 8.389}, "sites": [["Y", "4i", 0, 0, 0.2983], ["Pd", "4g", 0, 0.2616, 0], ["Ga", "2b", 0, 0.5, 0.5]], "relaxed_in": "r²SCAN", "before_relaxation": {"source": "a calculated one from the Alexandria database", "space_group": "Immm", "cell": {"a": 4.383, "b": 5.682, "c": 8.461}, "sites": [["Y", "4i", 0, 0, 0.2987], ["Pd", "4g", 0, 0.2618, 0], ["Ga", "2b", 0, 0.5, 0.5]]}}, "values": {"formation_energy_eV_per_atom": -0.898, "energy_above_hull_meV_per_atom": 37, "cohesive_energy_eV_per_atom": 4.75, "band_gap_eV": 0.0, "states_at_fermi_level_per_eV_per_atom": 0.53, "unenhanced_sommerfeld_coefficient_mJ_per_K2_per_mol_of_atoms": 1.25, "density_g_per_cm3": 7.4, "volume_Å3_per_atom": 20.66, "magnetic_order": "none", "dimensions_of_bonding": 3, "is_polar": false, "nearest_neighbours_Å": {"Pd–Ga": 2.63, "Y–Pd": 2.91}, "neighbours": {"Y": "6 Pd (2 at 2.91 and 4 at 3.07 Å), 4 Ga (2 at 3.29 and 2 at 3.32 Å) and 5 Y (1 at 3.38 and 4 at 3.66 Å)", "Pd": "2 Ga at 2.63 Å, 2 Pd at 2.70 and 2.96 Å and 6 Y (2 at 2.91 and 4 at 3.07 Å)", "Ga": "4 Pd at 2.63 Å and 8 Y (4 at 3.29 and 4 at 3.32 Å) [distorted icosahedron]"}, "lowest_mixture_of_other_formulas": [{"formula": "YPdGa", "space_group": "Pnma", "share_of_atoms": 0.6, "formation_energy_eV_per_atom": -0.944, "structure_is_from": "the Materials Project"}, {"formula": "YPd", "space_group": "Cmcm", "share_of_atoms": 0.4, "formation_energy_eV_per_atom": -0.921, "structure_is_from": "the Materials Project"}], "energy_above_that_mixture_meV_per_atom": 37}, "notes_on_the_results": {"notes": ["Learned potentials relaxed some other structures of this formula and put them higher, and DFT didn't calculate them, so one may still be lower. The nearest is in space group P4/mbm, and is estimated to lie about 40 meV per atom higher.", "The relaxed crystal is itself among the listed phases, one built by analogy with a form of Y₂Ni₂Ga.", "No lower state came from starting with parallel or opposed spins."]}, "run_times": {"relaxation_and_ground_state": ["The learned potential PET-MAD, first guess at the structure, which DFT may not use (5 atoms): 15 s on 4 vCPUs (AMD EPYC).", "r²SCAN single point, 9 runs: from 7 s (5 atoms, 96 k-points, spin-polarised) to 29 s (10 atoms, 192 k-points, spin-polarised, light settings) on 4 vCPUs (AMD EPYC), summing to 2.4 min.", "r²SCAN single point, 2 runs (10 atoms, 192 k-points, spin-polarised, light settings): 11 s each on 16 vCPUs (AMD EPYC).", "r²SCAN relaxation (5 atoms, 432 k-points, 6 steps): 18 s on 4 vCPUs (AMD EPYC).", "r²SCAN single point with band energies (5 atoms, 576 k-points, bands at 348 k-points): 20 s on 4 vCPUs (AMD EPYC).", "Together these used 19 vCPU-minutes."]}}